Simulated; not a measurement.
{"formula": "OsSb2", "space_group": "Pnnm", "property": "electric field gradients and quadrupole couplings", "method": {"name": "r²SCAN", "program": "dft", "known_error": "These runs use's own PAW data, which differ from the ground state's."}, "notes": ["The gradients are for atoms at rest. Vzz is the tensor's principal value of largest size. A coupling is the size of eQVzz/h, for the isotope's tabulated quadrupole moment Q (Stone, IAEA, INDC(NDS)-0833, 2021).", "Spin–orbit coupling is left out, which can move the gradients at and beside Os and Sb. In our tests it moved some heavy elements' by next to nothing, and Bi's in Bi₂Se₃ by over half.", "We haven't compared a gradient at Os with measurement, so the known error doesn't cover it."], "caution": "The crystal's structure or ground state is in some doubt; see the notes after the results.", "structure": {"cell": {"a": 5.967, "b": 6.723, "c": 3.243}, "sites": [["Os", "2a", 0, 0, 0], ["Sb", "4g", 0.1819, 0.3589, 0]], "relaxed_in": "r²SCAN", "starting_structure": "a measured one from the Crystallography Open Database"}, "values": {"sites": {"Os": {"Vzz_1e21_V_per_m2": 35.3, "asymmetry": 0.61, "Vzz_axis": "along c", "isotope": "189Os", "quadrupole_coupling_size_MHz": 735, "highest_NQR_line_MHz": 389}, "Sb": {"Vzz_1e21_V_per_m2": -24.4, "asymmetry": 0.63, "isotope": "121Sb", "quadrupole_coupling_size_MHz": 321, "highest_NQR_line_MHz": 90.1}}}, "ground_state": {"method": "r²SCAN", "program": "dft", "energy_above_hull_meV_per_atom": 0, "magnetic_order": "none"}, "notes_on_the_results": {"notes": ["By Löwdin's projections in the DFT code, Os's d orbitals hold 7.32 electrons, and dxy + dx²−y² − (dxz + dyz)/2 − dz² is +0.24, with z along the axis of Vzz. These counts move charge from anions to cations, so they compare only between sites with like neighbours, and to about 0.03 electron. A positive imbalance makes Vzz more positive, but uneven p orbitals, which aren't counted, often outweigh it.", "The remaining notes are on the crystal's structure and ground state.", "Without spin–orbit coupling, a narrow gap in r²SCAN of a compound of Sb, Te, Hg or Tl can be too wide as well as too narrow."]}, "run_times": {"this_property": ["r²SCAN single point with electric field gradients (6 atoms, 300 k-points): 17 s on 4 vCPUs (Intel Xeon).", "r²SCAN single point (6 atoms, 300 k-points): 11 s on 4 vCPUs (AMD EPYC).", "Together these used 1.9 vCPU-minutes."]}}